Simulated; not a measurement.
{"formula": "AgTiTe3", "space_group": "P2_1/m", "property": "relaxed structure and formation energy", "method": {"name": "r²SCAN+rVV10", "program": "dft"}, "notes": ["The values with spin–orbit coupling rest on a further run, with no atom moved. All the others leave it out.", "The hull is built from a list of measured and predicted phases of these elements, in the same method. Most of those were relaxed by a learned potential and then loosely by DFT, which in a few left the potential's cell as it was.", "In our tests the cohesive energies of 22 transition metals missed by 0.4 eV per atom on average, and a compound carries its elements' errors in proportion.", "The states at the Fermi level are averaged over about 0.1 eV.", "A label such as Te1 counts that element's sites, in the structure's order.", "The formation energy is relative to fcc Ag, ω-Ti (lower in r²SCAN+rVV10 than its usual form) and trigonal Te.", "Our list of phases has no other structure of this formula, so none was compared."], "caution": "Some of these results are doubtful; see the notes after them.", "values": {"formation_energy_eV_per_atom": -0.437, "energy_above_hull_meV_per_atom": 86, "cohesive_energy_eV_per_atom": 3.56, "band_gap_eV": 0.0, "states_at_fermi_level_per_eV_per_atom": 0.35, "unenhanced_sommerfeld_coefficient_mJ_per_K2_per_mol_of_atoms": 0.82, "density_g_per_cm3": 6.46, "volume_Å3_per_atom": 27.68, "magnetic_order": "none", "formation_energy_with_spin_orbit_eV_per_atom": -0.438, "band_gap_with_spin_orbit_eV": 0.0, "states_at_fermi_level_with_spin_orbit_per_eV_per_atom": 0.37, "dimensions_of_bonding": 3, "is_polar": false, "nearest_neighbours_Å": {"Ag–Te": 2.74, "Ti–Te": 2.74}, "neighbours": {"Ag": "4 Te (1 at 2.74, 2 at 2.77 and 1 at 2.82 Å) and 2 Ag at 2.96 Å [AgTe₄ tetrahedron, angles 90 to 116°]", "Ti": "6 Te (4 at 2.74 and 2 at 2.79 Å) [TiTe₆ octahedron, angles 86 to 94°]", "Te1": "1 Ti at 2.74 Å and 3 Ag (2 at 2.77 and 1 at 2.82 Å)", "Te2": "2 Ti at 2.74 Å and 1 Ag at 2.74 Å", "Te3": "3 Ti (1 at 2.74 and 2 at 2.79 Å)"}, "shortest_distances_of_other_pairs_Å": {"Ti–Ti": 3.76}, "lowest_mixture_of_other_formulas": [{"formula": "TiTe2", "space_group": "P-3m1", "share_of_atoms": 0.6, "formation_energy_eV_per_atom": -0.83, "structure_is_from": "the Materials Project"}, {"formula": "Ag2Te", "space_group": "P2_1/c", "share_of_atoms": 0.3, "formation_energy_eV_per_atom": -0.081, "structure_is_from": "the Materials Project"}, {"formula": "Te", "share_of_atoms": 0.1}], "energy_above_that_mixture_meV_per_atom": 86}, "structure": {"cell": {"a": 7.46, "b": 3.894, "c": 9.534, "beta": 88.06}, "sites": [["Ag", "2e", 0.1046, 0.25, 0.4138], ["Ti", "2e", 0.4178, 0.25, 0.8463], ["Te", "2e", 0.1015, 0.25, 0.7091], ["Te", "2e", 0.4611, 0.25, 0.335], ["Te", "2e", 0.7382, 0.25, 0.9794]], "relaxed_in": "r²SCAN+rVV10", "before_relaxation": {"source": "a calculated one from the Alexandria database", "space_group": "P2_1/m", "cell": {"a": 8.402, "b": 3.508, "c": 10.022, "beta": 96.05}, "sites": [["Ag", "2e", 0.1332, 0.25, 0.3704], ["Ti", "2e", 0.4225, 0.25, 0.8417], ["Te", "2e", 0.1344, 0.25, 0.6635], ["Te", "2e", 0.4522, 0.25, 0.3291], ["Te", "2e", 0.7212, 0.25, 0.9974]]}}, "notes_on_the_results": {"notes": ["DFT reaches this structure both by itself and after a learned potential has taken the relaxation's first steps. No distortion of lower symmetry was looked for, except any that an order of spins or orbitals brings, so the crystal may be unstable against one.", "The crystal's relaxation moved far from the starting structure.", "Through its 4 Te, Ag shares edges with 2 Ag, and corners with 2 Ag (Ag–Te–Ag 90°) and 5 Ti. Through its 6 Te, Ti shares edges with 4 Ti, and corners with 5 Ag.", "No lower state came from starting with parallel or opposed spins."], "on_the_method": {"known_error": "On compounds with a large volume per atom in our tests, it missed measured formation enthalpies by 0.06 eV per atom and volumes by 1.7% on average. Its competing phases and elements may have used any of our builds. Put on one zero, their energies agreed within 0.13 meV per atom in nine of ten, but about one magnetic run in fifty ended in another state."}}, "run_times": {"relaxation_and_ground_state": ["The learned potential PET-MAD, first guess at the structure, which DFT may not use (10 atoms): 15 s on 4 vCPUs (Intel Xeon).", "r²SCAN+rVV10 single point, 5 runs (10 atoms): from 19 s to 28 s (both of those: 120 k-points, light settings) on 4 vCPUs (Intel Xeon), summing to 1.9 min.", "r²SCAN+rVV10 single point, 9 runs: from 8 s (10 atoms, 120 k-points, spin-polarised, light settings) to 23 s (20 atoms, 60 k-points, spin-polarised, light settings) on 16 vCPUs, summing to 2.2 min.", "r²SCAN+rVV10 relaxation, 4 runs (10 atoms): from 6 s (60 k-points, 3 steps) to 36 s (140 k-points, 6 steps) on 16 vCPUs, summing to 70 s.", "r²SCAN+rVV10 single point with band energies (10 atoms, 168 k-points, bands at 226 k-points): 10 s on 16 vCPUs (AMD EPYC).", "r²SCAN+rVV10 single point with density of states (10 atoms, 72 k-points, 576-point k-mesh for the density of states): 12 s on 16 vCPUs (AMD EPYC).", "r²SCAN+rVV10+SOC single point with density of states (10 atoms, 72 k-points, 576-point k-mesh for the density of states): 34 s on 16 vCPUs (AMD EPYC).", "Together these used 77 vCPU-minutes."]}}